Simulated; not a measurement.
{"formula": "Cs2ZnOs(CN)6", "space_group": "Fm-3m", "property": "phonon spectrum", "method": {"name": "harmonic phonons by finite displacements in r²SCAN", "program": "Our DFT code for the forces and phonopy 4.13 for the interpolation, with our own scripts for the force constants and sums", "known_error": "In our tests of r²SCAN, 11 of 136 crystals with a measured structure had an imaginary mode, and in 7 crystals whose lowest mode was at 20i to 73i cm⁻¹, VASP's lay within 9 cm⁻¹ of it."}, "notes": ["The force constants are from frozen waves at 6 distinct wavevectors, on a superlattice that is at least 21 Å across.", "The LO–TO splitting is from Born charges and ε∞ found by perturbation theory in our DFT code with r²SCAN.", "The zone's boundary is listed only where a wave doubles the cell.", "The dispersion's lines are in the reciprocal axes of the conventional cell, and run from Γ up to the wave that doubles the primitive cell. A point with * is interpolated, which is least sure for the lowest branches, and can make a real mode imaginary. At ζ = 0 the longitudinal modes have their shift for that direction.", "A negative frequency is an imaginary one.", "Wavevectors q are in the reciprocal axes of the conventional cell.", "The values leave out spin–orbit coupling.", "The remaining notes are on the crystal's structure and ground state.", "The gap in r²SCAN is typically 20 to 30% too narrow, by our tests.", "With spin–orbit coupling a gap in r²SCAN is usually too narrow, so it needn't be nearer the real one than the gap without."], "caution": "Some of these results are doubtful; see the notes after them.", "structure": {"cell": {"a": 10.614}, "sites": [["Cs", "8c", 0.25, 0.25, 0.25], ["Zn", "4a", 0, 0, 0], ["Os", "4b", 0.5, 0.5, 0.5], ["C", "24e", 0.31, 0, 0], ["N", "24e", 0.2, 0, 0]], "relaxed_in": "r²SCAN", "starting_structure": "a calculated one from the Materials Cloud three-dimensional crystals database, as copied in the data set Massive Atomic Diversity"}, "values": {"has_imaginary_modes": true, "most_imaginary_frequency_cm-1": -38, "most_imaginary_at": "q = (1/2, 0, 0)", "highest_frequency_cm-1": 2212, "optical_frequencies_at_gamma_cm-1": [-38, -38, -38, 29, 29, 29, 31, 31, 31, 145, 145, 145, 150, 150, 150, 203, 203, 203, 227, 227, 227, 350, 350, 350, 448, 448, 448, 491, 491, 491, 494, 494, 519, 519, 519, 561, 565, 565, 565, 2123, 2123, 2123, 2137, 2137, 2212], "frequencies_at_zone_boundary_cm-1": {"X": [-37, 22, 22, 22, 30, 30, 39, 39, 49, 54, 77, 77, 140, 140, 140, 150, 159, 159, 182, 182, 190, 190, 194, 231, 350, 372, 372, 450, 450, 453, 486, 486, 492, 494, 507, 520, 520, 520, 546, 566, 566, 570, 2124, 2124, 2128, 2137, 2162, 2210], "L": [26, 26, 28, 28, 33, 34, 53, 53, 62, 87, 87, 115, 115, 116, 118, 134, 145, 145, 177, 177, 223, 223, 224, 231, 358, 360, 360, 426, 426, 478, 488, 488, 489, 517, 517, 517, 520, 520, 532, 565, 565, 571, 2116, 2116, 2144, 2144, 2151, 2210]}, "dispersion_cm-1": {"(ζ, 0, 0)": {"ζ = 0": [-38, -38, -38, 0, 0, 0, 29, 29, 31, 31, 31, 49, 145, 145, 150, 150, 150, 161, 203, 203, 227, 227, 227, 229, 350, 350, 350, 448, 448, 448, 491, 491, 491, 495, 495, 519, 519, 519, 561, 565, 565, 571, 2123, 2123, 2137, 2137, 2148, 2212], "ζ = 1/3*": [-38, 10, 10, 23, 23, 29, 29, 29, 33, 33, 36, 75, 144, 144, 146, 147, 147, 150, 196, 196, 222, 224, 224, 228, 350, 355, 355, 439, 448, 448, 490, 490, 491, 494, 511, 519, 519, 519, 554, 566, 566, 571, 2123, 2123, 2133, 2137, 2153, 2212], "ζ = 1/2": [-38, 15, 15, 27, 28, 28, 34, 34, 41, 51, 51, 93, 131, 141, 141, 147, 147, 150, 192, 192, 213, 217, 217, 229, 350, 361, 361, 438, 449, 449, 489, 489, 491, 494, 519, 520, 520, 520, 547, 566, 566, 571, 2123, 2123, 2131, 2137, 2156, 2211], "ζ = 1": [-37, 22, 22, 22, 30, 30, 39, 39, 49, 54, 77, 77, 140, 140, 140, 150, 159, 159, 182, 182, 190, 190, 194, 231, 350, 372, 372, 450, 450, 453, 486, 486, 492, 494, 507, 520, 520, 520, 546, 566, 566, 570, 2124, 2124, 2128, 2137, 2162, 2210]}, "(ζ, ζ, 0)": {"ζ = 0": [-38, -38, -38, 0, 0, 0, 29, 29, 31, 31, 31, 49, 145, 145, 150, 150, 150, 161, 203, 203, 227, 227, 227, 229, 350, 350, 350, 448, 448, 448, 491, 491, 491, 495, 495, 519, 519, 519, 561, 565, 565, 571, 2123, 2123, 2137, 2137, 2148, 2212], "ζ = 1/2": [20, 27, 27, 27, 35, 36, 37, 48, 54, 54, 82, 104, 115, 132, 137, 139, 144, 157, 178, 181, 212, 215, 221, 227, 359, 359, 362, 426, 450, 452, 488, 488, 489, 514, 518, 520, 521, 522, 534, 565, 567, 570, 2116, 2125, 2132, 2144, 2155, 2210], "ζ = 1": [-37, 22, 22, 22, 30, 30, 39, 39, 49, 54, 77, 77, 140, 140, 140, 150, 159, 159, 182, 182, 190, 190, 194, 231, 350, 372, 372, 450, 450, 453, 486, 486, 492, 494, 507, 520, 520, 520, 546, 566, 566, 570, 2124, 2124, 2128, 2137, 2162, 2210]}, "(ζ, ζ, ζ)": {"ζ = 0": [-38, -38, -38, 0, 0, 0, 29, 29, 31, 31, 31, 49, 145, 145, 150, 150, 150, 161, 203, 203, 227, 227, 227, 229, 350, 350, 350, 448, 448, 448, 491, 491, 491, 495, 495, 519, 519, 519, 561, 565, 565, 571, 2123, 2123, 2137, 2137, 2148, 2212], "ζ = 1/4*": [19, 19, 24, 29, 29, 31, 32, 32, 36, 48, 48, 76, 137, 138, 138, 149, 149, 153, 187, 187, 222, 225, 225, 231, 354, 355, 355, 436, 436, 460, 489, 489, 491, 507, 507, 518, 520, 520, 549, 565, 565, 571, 2120, 2120, 2140, 2140, 2149, 2211], "ζ = 1/2": [26, 26, 28, 28, 33, 34, 53, 53, 62, 87, 87, 115, 115, 116, 118, 134, 145, 145, 177, 177, 223, 223, 224, 231, 358, 360, 360, 426, 426, 478, 488, 488, 489, 517, 517, 517, 520, 520, 532, 565, 565, 571, 2116, 2116, 2144, 2144, 2151, 2210]}}, "density_of_states": {"bin_width_cm-1": 200, "percent_of_modes": [42, 14, 31, 0, 0, 0, 0, 0, 0, 0, 10, 2], "percent_imaginary": 0.8}, "mean_frequency_cm-1": null, "zero_point_energy_meV_per_atom": null, "vibrational_entropy_J_per_K_mol_atoms": null, "isochoric_heat_capacity_J_per_K_mol_atoms": null}, "ground_state": {"method": "r²SCAN", "program": "our DFT code", "energy_above_hull_meV_per_atom": 0, "magnetic_order": "none"}, "notes_on_the_results": {"notes": ["There are imaginary modes at 3 of the 6 wavevectors that were calculated. The lowest calculated mode is 38i cm⁻¹ at q = (1/2, 0, 0). It has 76% of its kinetic energy on N and 24% on C, and moves the atoms mostly across the wavevector. N moves furthest. So the crystal would distort at 0 K, unless zero-point motion prevents it. Heat can make such a structure stable, which harmonic phonons can't show.", "The optical frequencies at Γ are without the shift of the longitudinal modes, which takes none above the highest.", "The sums over the modes don't count as values, since they need every mode to be real. With every imaginary mode, which is 0.8% of all, taken as a real one of the same size, the sums over the zone give a mean frequency of 504 cm⁻¹, a zero-point energy of 93.7 meV per atom, and at 298 K an entropy of 27.9 and a heat capacity of 18.1 J/(K·mol of atoms). The lowest gap in the spectrum runs from 161 to 174 cm⁻¹."]}, "run_times": {"this_property": ["Our DFT code, r²SCAN single point, 7 runs (16 atoms, 4×4×4 k-mesh): 11 to 32 s each on 4 vCPUs (AMD EPYC), summing to 3.0 min.", "Our DFT code, r²SCAN single point, 30 runs: from 18 s (32 atoms, 32 k-points) to 58 s (64 atoms, 16 k-points) on 16 vCPUs (AMD EPYC), summing to 17 min.", "Our DFT code, r²SCAN DFPT permittivity and Born charges with their ground state (16 atoms, 3×3×3 k-mesh, further k-points of its own for the field's response): 26 s on 4 vCPUs (AMD EPYC).", "phonopy, phonon spectrum and thermal properties from given force constants (16 atoms): 4 s on 4 vCPUs (AMD EPYC).", "phonopy, phonon density of states from given force constants (16 atoms): 4 s on 4 vCPUs (AMD EPYC).", "phonopy, phonon dispersion from given force constants (16 atoms): 3 s on 4 vCPUs (AMD EPYC).", "Together these used 4.9 vCPU-hours."]}}